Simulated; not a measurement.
{"formula": "Y2Cu3Ga", "space_group": "Imm2", "property": "orbital make-up of the electronic states", "method": {"name": "r²SCAN, with Löwdin's projections of the states", "program": "our DFT code", "known_error": "In our tests on 61 crystals, our DFT code and VASP agreed within 0.05 eV on a centre and 1 point on a share nine times in ten, but another choice of orbitals often changes a share by 10 to 60% of itself, and typically moves a centre by 0.1 eV, or by 0.3 for an early metal's d and 0.7 for a metal's p."}, "notes": ["Our DFT code projects the states on free atoms' orbitals, made orthogonal by Löwdin's method, and our own script averages over energy, so counts and shares are approximate.", "A shell's centre is the mean energy of the middle 80% of its filled states, over all its element's atoms, and its marks are the means around their 10% and 90% points. Its count includes its share of the bonds, so a formally empty shell has one too.", "Energies are from the Fermi level, and states are counted down to −12 eV, or −17 for Y 4d, Ga 4s and Ga 4p. A shell may have gaps between its marks, so its centre is a mean and needn't be a level. Weight in a distant band can pull a mark far out, and the centre too.", "Densities of states are of both spins, and are converged to about 5%, except beside narrow peaks and in dips. Those at the Fermi level are averaged over about 0.1 eV, so beside a steep edge they take in its tail.", "The rest of the states lies in shells that aren't named, such as most elements' outer s, or in no orbital, as between the atoms. Most metals' empty p shells aren't projected on, so their neighbours' counts and shares take in part of that weight.", "The d shell of Y is wide enough to take in part of the neighbours' states, so its weight in the filled states and at the Fermi level can be too high."], "values": {"filled_shells": {"Y 4d": {"electrons_per_atom": 2.1, "centre_eV": -2.2, "lower_mark_eV": -5.3, "upper_mark_eV": -0.2}, "Cu 3d": {"electrons_per_atom": 9.7, "centre_eV": -3.3, "lower_mark_eV": -4.0, "upper_mark_eV": -2.4}, "Ga 4s": {"electrons_per_atom": 1.3, "centre_eV": -6.62, "lower_mark_eV": -8.1, "upper_mark_eV": -2.2}, "Ga 4p": {"electrons_per_atom": 2.7, "centre_eV": -2.29, "lower_mark_eV": -4.9, "upper_mark_eV": -0.3}}, "states_at_the_fermi_level_per_eV_per_atom": 0.73, "mean_states_per_eV_per_atom_in_ranges_from_the_fermi_level": {"−1.5 to 0 eV": 0.52, "−0.3 to 0 eV": 0.69, "0 to 0.3 eV": 0.74, "0 to 1.5 eV": 0.69}, "shares_at_the_fermi_level_percent": {"Y 4d": 50, "Ga 4p": 19, "Cu 3d": 9, "Ga 4s": 1, "the rest": 21}, "states_at_the_fermi_level_per_eV_per_atom_of_its_element": {"Y 4d": 1.1, "Cu 3d": 0.13, "Ga 4s": 0.032, "Ga 4p": 0.84}}, "structure": {"cell": {"a": 3.825, "b": 4.076, "c": 14.786}, "sites": [["Y", "2a", 0, 0, 0], ["Y", "2b", 0, 0.5, 0.2579], ["Cu", "2a", 0, 0, 0.4243], ["Cu", "2a", 0, 0, 0.5861], ["Cu", "2b", 0, 0.5, 0.8326], ["Ga", "2b", 0, 0.5, 0.6679]], "relaxed_in": "r²SCAN", "starting_structure": "a calculated one from the Alexandria database"}, "ground_state": {"method": "r²SCAN", "program": "our DFT code", "energy_above_hull_meV_per_atom": 67, "magnetic_order": "none"}, "notes_on_the_results": {"notes": ["Within 1.5 eV of the Fermi level the density of states, per eV and atom and averaged over about 0.1 eV, is highest (0.76) at +0.80 eV. Within 1.5 eV of the Fermi level it is lowest (0.32) at the lower end of that range.", "The remaining notes are on the crystal's structure and ground state.", "Another structure of this formula, one from Alexandria in space group Fmmm, lies 29 meV per atom below the crystal."]}, "run_times": {"this_property": ["Our DFT code, r²SCAN single point with density of states (6 atoms, 10×10×10 k-mesh, 18×18×18 k-mesh for the density of states): 59 s on 16 vCPUs (Intel Xeon)."]}}